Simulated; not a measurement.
{"formula": "K2Sr2PuO6", "space_group": "C2/m", "property": "relaxed structure and formation energy", "method": {"name": "r²SCAN+U (U = 1 eV on Pu)", "program": "dft", "known_error": "On 18 oxides and halides of Np and Pu in our tests, each left out of the fit of its elements' energies, it missed measured formation enthalpies by 0.04 eV per atom on average, but, partly against estimated enthalpies, it put some halides 0.05 to 0.27 too low."}, "notes": ["A learned potential took the relaxation's first steps, and DFT finished it. No distortion of lower symmetry was looked for, except any that an order of spins or orbitals brings, so the crystal may be unstable against one.", "The values with spin–orbit coupling rest on a further run, with no atom moved and the spins started along c. All the others leave it out.", "The hull is built from a list of measured and predicted phases of these elements, in the same method. Most of those were relaxed by a learned potential and then loosely by DFT, which in a few left the potential's cell as it was.", "The energies of the metals with a U, and of O₂, F₂ and Cl₂, each have a shift that is fitted to measured formation enthalpies.", "The density takes Pu's mass number as 244.", "A label such as O1 counts that element's sites, in the structure's order.", "The formation energy is relative to bcc K, fcc Sr (ferromagnetic in r²SCAN, unlike the real metal; the moments lower that metal by about 8 meV per Sr atom), Pu's fitted energy and O₂'s fitted energy.", "Our list of phases has no other structure of this formula, so none was compared.", "The moments on plutonium are the spins alone, without the orbital moment, which opposes the spin and is usually as large or larger. The real moments on plutonium, and their order, may be quite different, or they may vanish.", "Plutonium has no stable isotope, so this crystal is radioactive.", "The formation energy isn't corrected for spin–orbit coupling.", "In our tests on NpO₂ and PuO₂, the gap in r²SCAN+U was 0.9 to 1.4 eV too narrow (against the measured gaps in McCleskey et al., J. Appl. Phys. 113, 013515, 2013).", "r²SCAN+U can choose the wrong magnetic order, or give one to a crystal that really has none."], "caution": "Some of these results are doubtful; see the notes after them.", "values": {"formation_energy_eV_per_atom": -2.644, "energy_above_hull_meV_per_atom": 48, "band_gap_eV": 1.31, "gap_is_direct": false, "least_direct_gap_eV": 1.41, "density_g_per_cm3": 4.73, "volume_Å3_per_atom": 18.94, "magnetic_order": "ferromagnetic", "kind_of_order_is_decided_in_this_method": false, "net_moment_μB_per_formula_unit": 2.0, "band_gap_with_spin_orbit_eV": 1.31, "dimensions_of_bonding": 3, "is_polar": false, "nearest_neighbours_Å": {"Pu–O": 2.06, "Sr–O": 2.48, "K–O": 2.75}, "neighbours": {"K": "6 O (4 at 2.75 and 2 at 3.09 Å)", "Sr": "6 O (2 at 2.48, 2 at 2.53 and 2 at 2.54 Å)", "Pu": "6 O (2 at 2.06 and 4 at 2.10 Å) [PuO₆ octahedron, angles 85 to 95°]", "O1": "1 Pu at 2.06 Å, 2 Sr at 2.53 Å and 2 K at 2.75 Å", "O2": "1 Pu at 2.10 Å, 2 Sr at 2.48 and 2.54 Å and 2 K at 2.75 and 3.09 Å"}, "shortest_distances_of_other_pairs_Å": {"Sr–Sr": 3.46, "K–K": 3.56, "Sr–Pu": 3.57, "K–Pu": 3.72, "K–Sr": 3.73}, "lowest_mixture_of_other_formulas": [{"formula": "Sr3PuO6", "space_group": "R-3", "share_of_atoms": 0.455, "formation_energy_eV_per_atom": -3.084, "structure_is_from": "Alexandria"}, {"formula": "K5PuO6", "space_group": "C2/m", "share_of_atoms": 0.273, "formation_energy_eV_per_atom": -2.103, "structure_is_from": "Alexandria"}, {"formula": "K3Sr2PuO6", "space_group": "C2/m", "share_of_atoms": 0.273, "formation_energy_eV_per_atom": -2.628, "structure_is_from": "Alexandria"}], "energy_above_that_mixture_meV_per_atom": 48}, "structure": {"cell": {"a": 6.31, "b": 10.591, "c": 6.541, "beta": 107.58}, "sites": [["K", "4g", 0, 0.168, 0], ["Sr", "4h", 0, 0.3369, 0.5], ["Pu", "2c", 0, 0, 0.5], ["O", "4i", 0.2133, 0, 0.3165], ["O", "8j", 0.1966, 0.1459, 0.6795]], "relaxed_in": "r²SCAN+U (U = 1 eV on Pu)", "before_relaxation": {"source": "a calculated one from the Alexandria database", "space_group": "C2/m", "cell": {"a": 6.344, "b": 10.688, "c": 6.638, "beta": 107.1}, "sites": [["K", "4g", 0, 0.1644, 0], ["Sr", "4h", 0, 0.3368, 0.5], ["Pu", "2c", 0, 0, 0.5], ["O", "4i", 0.2154, 0, 0.3171], ["O", "8j", 0.1927, 0.1455, 0.6776]]}}, "notes_on_the_results": {"notes": ["Through its 6 O, Sr shares edges with 3 Sr and 3 Pu. Through its 6 O, Pu shares edges with 6 Sr. That count leaves out K.", "The magnetic order is undecided, since the lowest states are too close to rank with confidence.", "Occupations of the f shells' natural orbitals, out of 1 for each spin, with U = 1 eV on Pu: Pu, majority 0.99 × 2, 0.50, 0.46, 0.34, 0.20, 0.18 and minority 0.27, 0.26, 0.24, 0.15, 0.13, 0.09, 0.00. These 5f orbitals are found without spin–orbit coupling, which would mix them, so the real states are combinations of them.", "The electrons with a U may settle in several states, and this is the lowest that a search found in this cell.", "The band gap is indirect, from a point near k = (0.51, 0, −0.45) to Γ. Both edges of the gap belong to the majority spin. The least direct gap within one spin lies at a point near k = (0.27, 0, −0.48). Here k is in the reciprocal axes of the conventional cell."]}, "run_times": {"relaxation_and_ground_state": ["The learned potential PET-OMat, first guess at the structure, which DFT may not use (11 atoms): 10 s on 4 vCPUs (AMD EPYC).", "r²SCAN+U single point, 13 runs: from 9 s (11 atoms, 30 k-points, light settings) to 83 s (22 atoms, 16 k-points, spin-polarised, light settings) on 4 vCPUs, summing to 7.0 min.", "r²SCAN+U single point, 6 runs (spin-polarised): from 15 s (22 atoms, 18 k-points, light settings) to 79 s (22 atoms, 96 k-points) on 16 vCPUs (Intel Xeon), summing to 3.8 min.", "r²SCAN+U search for the lowest filling of the orbitals, 2 runs (11 atoms, 18 k-points, spin-polarised, light settings): 11 to 30 s each on 4 vCPUs (Intel Xeon).", "r²SCAN+U relaxation (11 atoms, 45 k-points, spin-polarised, 9 steps): 85 s on 16 vCPUs (Intel Xeon).", "r²SCAN+U single point with band energies, 2 runs (11 atoms, 192 k-points, spin-polarised): 19 s (bands at 35 k-points) and 54 s (bands at 85 k-points) on 16 vCPUs.", "r²SCAN+U single point with band energies (11 atoms, 30 k-points, bands at 17 k-points, spin-polarised): 34 s on 4 vCPUs (Intel Xeon).", "r²SCAN+U+SOC single point with band energies (11 atoms, 30 k-points, bands at 17 k-points): 47 s on 16 vCPUs (Intel Xeon).", "Together these used 2.5 vCPU-hours."]}}